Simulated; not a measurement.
{"series": "Capture at the levels of Ge_Si–Pt_Si in silicon", "what_changes": "the charge", "about": "These values are gathered from the members' own records, and the series may have further members that aren't given here. A pair of members is compared in the methods that have both. The methods disagree on it if two put it in opposite orders, each by more than any stated margin, and it's otherwise too close to tell if one is within that margin. Signs are counted likewise. A percentage is null where the mean size is within the margin. Agreement between methods doesn't show that they're right.", "quantities": [{"quantity": "the level above the valence band, in eV", "methods_and_checks": ["DFT, in supercells of 120 to 224 sites, with the screened hybrid HSE06, r²SCAN with 1/ε∞ of exact exchange (DD-r²SCAN), the middle-range hybrid HISS and plain r²SCAN. Each has its own band edges and its own curves, along the line between the two charges' minima. A small v is a vacancy. HSE06's levels passed their lab check, missing 55 measured ones, mostly in Si, Ge and GaN, by 0.13 eV on average (10% of the gap), while HISS's and r²SCAN's failed it. HSE06's differences within a host missed by 0.14 eV, nearly their own mean size, its only three in oxides were about 0.4 eV too shallow, and no gate oxide or silicon nitride was checked."], "members": [{"member": "(+2/+1)", "note": "Its own record has further notes. It's outside the gap in r²SCAN.", "HSE06": 0.08, "DD-r²SCAN": 0.08, "r²SCAN": -0.03}, {"member": "(+1/0)", "note": "Its own record has further notes.", "HSE06": 0.37, "DD-r²SCAN": 0.4, "HISS": 0.5, "r²SCAN": 0.25}, {"member": "(0/-1)", "note": "Its own record has further notes.", "HSE06": 0.93, "DD-r²SCAN": 0.9, "HISS": 1.08, "r²SCAN": 0.73}]}, {"quantity": "the mean of the two charges' relaxation energies, in eV", "methods_and_checks": ["DFT, in supercells of 120 to 224 sites, with the screened hybrid HSE06, r²SCAN with 1/ε∞ of exact exchange (DD-r²SCAN), the middle-range hybrid HISS and plain r²SCAN. Each has its own band edges and its own curves, along the line between the two charges' minima. A small v is a vacancy. These missed their lab check: 20 in HSE06, mostly in GaN, were too large by 0.17 eV on average (53% of their mean), as an offset and not a factor, though changes within a host were good to 28%."], "members": [{"member": "(+2/+1)", "note": "Its own record has further notes.", "DD-r²SCAN": 0.11, "HISS": 0.16, "r²SCAN": 0.07}, {"member": "(+1/0)", "note": "Its own record has further notes.", "HSE06": 0.17, "DD-r²SCAN": 0.16, "HISS": 0.18, "r²SCAN": 0.13}, {"member": "(0/-1)", "note": "Its own record has further notes.", "DD-r²SCAN": 0.13, "HISS": 0.15, "r²SCAN": 0.11}]}, {"quantity": "the classical barrier to capturing an electron, in eV, where the level is in the gap and the curves give one under 2.5", "methods_and_checks": ["DFT, in supercells of 120 to 224 sites, with the screened hybrid HSE06, r²SCAN with 1/ε∞ of exact exchange (DD-r²SCAN), the middle-range hybrid HISS and plain r²SCAN. Each has its own band edges and its own curves, along the line between the two charges' minima. A small v is a vacancy. These missed their lab check: half of 16 in HSE06 were 0.12 to 2.3 eV where the measured activation energy is under 0.09, so a high one doesn't show that the real capture is slow."], "members": [{"member": "(+2/+1)", "note": "Its own record has further notes. HSE06's, DD-r²SCAN's and HISS's rest on an extended curve."}, {"member": "(+1/0)", "note": "Its own record has further notes. HSE06's is not found, as the level stops moving."}, {"member": "(0/-1)", "note": "Its own record has further notes. HSE06's, DD-r²SCAN's and HISS's rest on an extended curve.", "HSE06": 0.01, "DD-r²SCAN": 0.03, "HISS": 0.07, "r²SCAN": 0.01}]}, {"quantity": "the classical barrier to capturing a hole, in eV, where the level is in the gap and the curves give one under 2.5", "methods_and_checks": ["DFT, in supercells of 120 to 224 sites, with the screened hybrid HSE06, r²SCAN with 1/ε∞ of exact exchange (DD-r²SCAN), the middle-range hybrid HISS and plain r²SCAN. Each has its own band edges and its own curves, along the line between the two charges' minima. A small v is a vacancy. These missed their lab check: half of 16 in HSE06 were 0.12 to 2.3 eV where the measured activation energy is under 0.09, so a high one doesn't show that the real capture is slow."], "members": [{"member": "(+2/+1)", "note": "Its own record has further notes.", "HSE06": 0.01, "DD-r²SCAN": 0.0, "HISS": 0.0}, {"member": "(+1/0)", "note": "Its own record has further notes. HSE06's, DD-r²SCAN's, HISS's and r²SCAN's rest on an extended curve.", "r²SCAN": 0.05}, {"member": "(0/-1)", "note": "Its own record has further notes. HSE06's is not found, as the level stops moving."}]}]}